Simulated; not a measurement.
{"formula": "GaSeCl", "space_group": "Pmn2_1", "property": "one free layer's structure and bands, and the energy to peel it off the crystal", "method": {"name": "r²SCAN+rVV10, with HSE06 for the gap that is marked so", "program": "dft", "known_error": "In our tests its exfoliation energies lay within the wide scatter of measurements for three crystals and 35% under the one measurement for a fourth, the gaps of 11 monolayers were on average a fifth narrower than tunnelling spectra give on a substrate (which itself narrows them), and the ionisation energies of three dichalcogenides were within 0.15 eV of the usual values on a substrate, so that with the narrow gaps their affinities came out 0.4 to 0.6 eV too large, while wide-gap BN's ionisation energy was 1.5 eV too small. Those tests were all without HSE06."}, "notes": ["The layer's values leave out spin–orbit coupling.", "The shortest contact between the crystal's layers is Se–Cl.", "The layer was relaxed with about 14 Å of vacuum between its images, keeping its symmetry, and wasn't tested for distortions or unstable vibrations. Its cell is converged to about 0.3% by its stress, with any steps made between relaxations in fixed cells.", "The space group and the ground state are the bulk crystal's, as are the sizes of the errors in the later notes, though their warnings about the method hold for the layer too.", "The remaining notes are on the crystal's structure and ground state.", "The gap in r²SCAN+rVV10 is typically 20 to 30% too narrow, by our tests."], "caution": "Some of these results are doubtful; see the notes after them.", "values": {"exfoliation_energy_meV_per_Å2": 13.3, "exfoliation_energy_meV_per_atom": 46, "layer_band_gap_eV": 3.41, "layer_gap_is_direct": true, "layer_valence_top_at": "Γ", "layer_conduction_bottom_at": "Γ", "layer_band_gap_hse06_eV": 4.01, "layer_ionisation_energy_eV": 7.63, "layer_electron_affinity_eV": 4.23, "layer_magnetic_order": "none", "layer_thickness_between_outermost_nuclei_Å": 5.32, "layer_strain_when_freed_percent": {"least": 0.1, "greatest": 0.6}, "layer_spacing_in_the_crystal_Å": 7.46, "shortest_contact_between_layers_Å": 3.62}, "structure": {"free_layer": {"layer_group_in_its_standard_setting": "pm2_1n", "cell": {"a": 3.798, "b": 5.471, "gamma": 90.0}, "columns": ["element", "x", "y", "height_Å"], "atoms": [["Ga", 0.0, 0.1107, -0.921], ["Ga", 0.5, 0.6107, 0.921], ["Se", 0.5, 0.3865, -1.168], ["Se", 0.0, 0.8865, 1.168], ["Cl", 0.0, 0.8801, -2.658], ["Cl", 0.5, 0.3801, 2.658]], "relaxed_in": "r²SCAN+rVV10"}, "bulk_crystal": {"cell": {"a": 3.793, "b": 7.459, "c": 5.437}, "sites": [["Ga", "2a", 0, 0.1253, 0], ["Se", "2a", 0, 0.8438, 0.2223], ["Cl", "2a", 0, 0.358, 0.2338]], "relaxed_in": "r²SCAN+rVV10", "starting_structure": "a calculated one from the Alexandria database"}}, "ground_state": {"method": "r²SCAN+rVV10", "program": "dft", "energy_above_hull_meV_per_atom": 0, "magnetic_order": "none"}, "notes_on_the_results": {"notes": ["Where the edges lie is less sure than the gap, since other valleys may come close.", "In HSE06, by the DFT code, at the same positions and without spin–orbit coupling, the layer's gap is 4.01 eV, direct or nearly so. The crystal's gap in HSE06 is 3.84 eV."]}, "run_times": {"this_property": ["r²SCAN+rVV10 single point, 5 runs (6 atoms): from 6 s to 8 s (both of those: 30 k-points, cell with vacuum) on 4 vCPUs (AMD EPYC), summing to 35 s.", "r²SCAN+rVV10 relaxation in a fixed cell, 4 runs (6 atoms, 30 k-points, cell with vacuum): from 9 s (4 steps) to 15 s (5 steps) on 4 vCPUs (AMD EPYC), summing to 46 s.", "r²SCAN+rVV10 single point with band energies, 2 runs (6 atoms, 30 k-points, cell with vacuum): 12 s (bands at 8 k-points) and 14 s (bands at 50 k-points) on 4 vCPUs (AMD EPYC).", "HSE06 single point with band energies, 2 runs (6 atoms): 9 s (32 k-points, bands at 1 k-point) and 13 s (18 k-points, bands at 3 k-points, cell with vacuum) on 16 vCPUs (AMD EPYC).", "Together these used 13 vCPU-minutes."]}}